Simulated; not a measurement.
{"formula": "Hf5Al2C3", "space_group": "R-3m", "property": "orbital make-up of the electronic states", "method": {"name": "r²SCAN, with Löwdin's projections of the states", "program": "our DFT code", "known_error": "In our tests on 61 crystals, our DFT code and VASP agreed within 0.05 eV on a centre and 1 point on a share nine times in ten, but another choice of orbitals often changes a share by 10 to 60% of itself, and typically moves a centre by 0.1 eV, or by 0.3 for an early metal's d and 0.7 for a metal's p."}, "notes": ["Our DFT code projects the states on free atoms' orbitals, made orthogonal by Löwdin's method, and our own script averages over energy, so counts and shares are approximate.", "A shell's centre is the mean energy of the middle 80% of its filled states, over all its element's atoms, and its marks are the means around their 10% and 90% points. Its count includes its share of the bonds, so a formally empty shell has one too.", "Energies are from the Fermi level, and states are counted down to −17 eV. A shell may have gaps between its marks, so its centre is a mean and needn't be a level. Weight in a distant band can pull a mark far out, and the centre too.", "Densities of states are of both spins, and are converged to about 5%, except beside narrow peaks and in dips. Those at the Fermi level are averaged over about 0.1 eV, so beside a steep edge they take in its tail.", "The rest of the states lies in shells that aren't named, such as most elements' outer s, or in no orbital, as between the atoms. Most metals' empty p shells aren't projected on, so their neighbours' counts and shares take in part of that weight.", "These states are calculated without spin–orbit coupling, which would split Hf 5d."], "structure": {"cell": {"a": 3.275, "c": 50.915}, "sites": [["Hf", "3a", 0, 0, 0], ["Hf", "6c", 0, 0, 0.1912], ["Hf", "6c", 0, 0, 0.283], ["Al", "6c", 0, 0, 0.0964], ["C", "3b", 0, 0, 0.5], ["C", "6c", 0, 0, 0.3606]], "relaxed_in": "r²SCAN", "starting_structure": "a calculated one, made by putting other elements into a structure from the Materials Project or the Crystallography Open Database and relaxing it with the learned potential PET-OMat"}, "values": {"filled_shells": {"Hf 5d": {"electrons_per_atom": 2.9, "centre_eV": null, "lower_mark_eV": null, "upper_mark_eV": -0.7}, "Al 3p": {"electrons_per_atom": 2.3, "centre_eV": -2.23, "lower_mark_eV": -5.9, "upper_mark_eV": -0.7}, "C 2p": {"electrons_per_atom": 3.3, "centre_eV": -3.37, "lower_mark_eV": -5.2, "upper_mark_eV": -2.0}}, "states_at_the_fermi_level_per_eV_per_atom": 0.24, "mean_states_per_eV_per_atom_in_ranges_from_the_fermi_level": {"−1.5 to 0 eV": 0.51, "−0.3 to 0 eV": 0.25, "0 to 0.3 eV": 0.26, "0 to 1.5 eV": 0.27}, "shares_at_the_fermi_level_percent": {"Hf 5d": 77, "Al 3p": 12, "C 2p": 5, "the rest": 7}, "states_at_the_fermi_level_per_eV_per_atom_of_its_element": {"Hf 5d": 0.37, "Al 3p": 0.14, "C 2p": 0.038}}, "ground_state": {"method": "r²SCAN", "program": "our DFT code", "energy_above_hull_meV_per_atom": 10, "magnetic_order": "none"}, "notes_on_the_results": {"notes": ["Part of Hf 5d lies far down, among the s bands, which pull its lower mark down to −8.3 eV, and can pull its centre too, which comes out at −2.91 eV, so neither is given as a value.", "Within 1.5 eV of the Fermi level the density of states, per eV and atom and averaged over about 0.1 eV, is highest (0.91) at −1.20 eV. It stays above half of that from −1.68 to −0.78 eV, which reaches beyond those 1.5 eV. Within 1.5 eV of the Fermi level it is lowest (0.21) at +0.45 eV."]}, "run_times": {"this_property": ["Our DFT code, r²SCAN single point with density of states (10 atoms, 13×13×13 k-mesh, 23×23×23 k-mesh for the density of states): 71 s on 16 vCPUs (AMD EPYC)."]}}